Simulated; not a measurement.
{"formula": "Tl2CdUS4", "space_group": "P2/m", "property": "Bader charges", "method": {"name": "r²SCAN+rVV10, with Bader's analysis of the density", "program": "our DFT code", "known_error": "In our tests on over 100 crystals, our DFT code's and VASP's mean charges of an element differed by 0.01 e in the median, and by about 0.3 e at most, in perchlorates, where our DFT code's match a calculation with all the electrons."}, "notes": ["Sites are numbered by element in the order of the structure's list, and are given only where an element's atoms differ by 0.05 e or more.", "A Bader charge is not an oxidation state: in a salt it's usually smaller, and in an alloy it also counts how the atoms share the space.", "Our own script averages the atoms' charges, and gives any maximum of the density on a bond between two like atoms of a non-metal or metalloid to those atoms.", "The values leave out spin–orbit coupling.", "The remaining notes are on the crystal's structure and ground state.", "A partly filled 5f shell has several states in r²SCAN, and a calculation can end in one that is up to 0.1 eV per atom above the lowest, with another gap and another ranking of the magnetic orders.", "The ground state's moments on uranium are the spins alone, without the orbital moments that spin–orbit coupling brings. The real moments on uranium, and their order, may be quite different, or they may vanish.", "r²SCAN puts the filled 5f levels of uranium too high and the empty ones too low, so the real gap may be much wider than r²SCAN's.", "The ground state's two gaps alone don't show whether spin–orbit coupling has inverted the bands.", "With spin–orbit coupling a gap in r²SCAN+rVV10 is usually too narrow, unless the bands are inverted, so it needn't be nearer the real one than the gap without.", "r²SCAN+rVV10 can choose the wrong magnetic order, or give one to a crystal that really has none."], "caution": "The crystal's structure or ground state is in some doubt; see the notes after the results.", "values": {"mean_charges_e": {"Tl": 0.6, "Cd": 1.0, "U": 2.1, "S": -1.07}, "charges_of_unlike_sites_e": {"S1": -1.04, "S2": -1.11}, "mean_basin_volumes_Å3": {"Tl": 28.9, "Cd": 17.1, "U": 19.5, "S": 26.9}}, "structure": {"cell": {"a": 6.688, "b": 4.034, "c": 7.866, "beta": 107.88}, "sites": [["Tl", "1a", 0, 0, 0], ["Tl", "1e", 0.5, 0.5, 0], ["Cd", "1f", 0, 0.5, 0.5], ["U", "1g", 0.5, 0, 0.5], ["S", "2m", 0.2374, 0, 0.6975], ["S", "2n", 0.2726, 0.5, 0.2949]], "relaxed_in": "r²SCAN+rVV10", "starting_structure": "a calculated one from the Alexandria database"}, "ground_state": {"method": "r²SCAN+rVV10", "program": "our DFT code", "energy_above_hull_meV_per_atom": 25, "magnetic_order": "ferromagnetic", "kind_of_order_is_decided_in_this_method": false}, "notes_on_the_results": {"notes": ["The remaining notes are on the crystal's structure and ground state.", "The magnetic order is undecided, since the states that were compared may fill their orbitals differently.", "The gap depends on the magnetic order: on the k-points of the final runs in r²SCAN+rVV10, an order with opposed spins at +16.0 meV per U has a gap about 0.4 eV wider than the given order's."]}, "run_times": {"this_property": ["Our DFT code, r²SCAN+rVV10 single point with Bader charges (8 atoms, 240 k-points, spin-polarised): 3.2 min on 16 vCPUs (Intel Xeon)."]}}